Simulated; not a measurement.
{"formula": "ZnMnCl4", "space_group": "P2/m", "property": "refractive index and optical absorption", "method": {"name": "r²SCAN+U+rVV10 by independent particles, moved to HSE06's gap, without excitons, local fields, phonons or spin–orbit coupling", "program": "dft", "known_error": "We have no test on magnets, and in our tests on 54 other crystals with direct gaps over 1.2 eV, it missed the refractive index measured below the gap by 3% on average."}, "notes": ["In a magnet one shift for all transitions is crude, and those within an ion's own shell, which colour many such crystals, are missing. Local fields would lower the index and the absorption most for light polarised perpendicular to its layers. In our tests on four layered semiconductors, that index less the one within the layers was 0.2 to 0.6 too high, so a large birefringence may be half the real one, and a small one many times too small or of the wrong sign.", "The onsets share the error of HSE06's gap. We have no test on such salts of divalent manganese, and in our tests on ten ionic halides without moments, to which it gave 4 to 6 eV, HSE06 was 1.1 to 2.6 eV narrower than the measured band gap.", "The remaining notes are on the crystal's structure and ground state.", "In our tests on five chlorides and bromides, the gap in r²SCAN with a U was up to 1.5 eV too narrow.", "r²SCAN+U+rVV10 can choose the wrong magnetic order, or give one to a crystal that really has none."], "structure": {"cell": {"a": 6.266, "b": 3.609, "c": 6.173, "beta": 109.65}, "sites": [["Zn", "1a", 0, 0, 0], ["Mn", "1e", 0.5, 0.5, 0], ["Cl", "2m", 0.2454, 0, 0.7619], ["Cl", "2n", 0.2369, 0.5, 0.2355]], "relaxed_in": "r²SCAN+U+rVV10 (U = 1.7 eV on Mn)", "starting_structure": "a calculated one from the Open Quantum Materials Database"}, "values": {"refractive_index_at_long_wavelengths": 1.85, "electronic_permittivity": 3.41, "refractive_index_at_589_nm": 1.88, "refractive_index_at_589_nm_by_polarisation": {"perpendicular to the ab plane": 1.84, "along b": 1.89, "along a": 1.89}, "birefringence_at_long_wavelengths": 0.05, "birefringence_at_589_nm": 0.054, "abbe_number": 42, "onset_of_direct_absorption_at_1_per_μm_eV": 5.78, "onset_above_band_gap_eV": 1.08, "onset_of_direct_absorption_at_10_per_μm_eV": 6.32, "direct_absorption_at_589_nm_per_μm": 0, "efficiency_of_an_ideal_solar_cell_0.5_μm_thick_by_direct_absorption_percent": 0.0}, "ground_state": {"method": "r²SCAN+U+rVV10", "program": "dft", "energy_above_hull_meV_per_atom": 13, "magnetic_order": "antiferromagnetic"}, "notes_on_the_results": {"notes": ["Every transition is moved up by 0.85 eV, which makes the least direct gap 4.70 eV, as in HSE06. That is also its band gap.", "The transition across r²SCAN+U+rVV10's least direct gap is forbidden or nearly so: its Kane energy 2|p|²/m is under 0.01 eV. The first transition at that point whose mean Kane energy is 1 eV or more lies 1.06 eV higher.", "Direct absorption that is under 1 per μm, but can still matter in a thick piece, begins at the least direct gap of 4.70 eV.", "Some polarisation reaches 1 per μm at 5.72 eV, and at 6.00 eV all of them do, a spread of 0.28 eV. The first polarisation lies nearly perpendicular to the bc plane and the last at 13° from a, 30° apart.", "Up to 12 eV, the mean ε₂, smoothed by 0.1 eV, has peaks of 5.4 at 9.1 eV and 4.9 at 11.2 eV."]}, "run_times": {"this_property": ["HSE06 single point with band energies (12 atoms, 30 k-points, bands at 8 k-points, spin-polarised): 35 s on 16 vCPUs (Intel Xeon).", "r²SCAN+U+rVV10 single point with independent-particle optics (12 atoms, 150 k-points, 115 bands, k·p interpolation between the k-points, spin-polarised): 85 s on 16 vCPUs (Intel Xeon).", "r²SCAN+U+rVV10 single point with independent-particle optics (12 atoms, 150 k-points, 1 k-point for the optics, 36 empty bands, spin-polarised): 38 s on 16 vCPUs (Intel Xeon).", "Together these used 42 vCPU-minutes."]}}